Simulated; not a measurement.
{"series": "Ions by the loss of OH from RuOₙ(OH), in the gas", "what_changes": "the number of O ligands, n", "about": "These values are gathered from the members' own records, and the series may have further members that aren't given here. A pair of members is compared in the methods that have both. The methods disagree on it if two put it in opposite orders, each by more than any stated margin, and it's otherwise too close to tell if one is within that margin. Signs are counted likewise. A percentage is null where the mean size is within the margin. Agreement between methods doesn't show that they're right.", "quantities": [{"quantity": "the threshold at 0 K of dissociative attachment, with the electron on what is lost, in eV", "methods_and_checks": ["A threshold is the least energy that an electron has to bring for the parts at rest, with no barrier or resonance calculated, and a negative one means that the step gives out energy. Single points in PySCF, in a triple-zeta basis with diffuse functions (quadruple zeta for CCSD(T)), on ωB97X-D3(BJ) structures, with a shared spin–orbit shift and, unless the value is vertical, zero-point energy. A member may never have been made. Each ion has the lowest form that any start reached. Other isomers weren't searched for, and may lie lower. Thresholds of attachment aren't checked against measurements."], "members": [{"member": "e⁻ + Ru(OH) → Ru + OH⁻", "note": "One determinant may give only part of the spin–orbit lowering of the free Ru, so thresholds that produce it may be too high.", "ωB97M-V": 1.75, "PBE0-D3(BJ)": 1.61, "r²SCAN-D4": 1.74, "B2GP-PLYP-D3(BJ)": 1.52, "CCSD(T)": 1.48}, {"member": "e⁻ + RuO(OH) → RuO + OH⁻", "note": "The methods disagree on the spin of RuO(OH): the quartet is lower in r²SCAN-D4, by up to 0.03 eV. The relaxed RuO(OH) is taken as the doublet in every method.", "ωB97M-V": 2.16, "PBE0-D3(BJ)": 1.97, "r²SCAN-D4": 1.93, "B2GP-PLYP-D3(BJ)": 2.11, "CCSD(T)": 2.19}, {"member": "e⁻ + RuO2(OH) → RuO2 + OH⁻", "ωB97M-V": 1.31, "PBE0-D3(BJ)": 1.68, "r²SCAN-D4": 2.16, "B2GP-PLYP-D3(BJ)": 1.6, "CCSD(T)": 1.52}], "agreement": {"margin": 0.05, "all methods": {"on_each_member's_sign": {"agree": 3, "disagree": 0}, "on_each_pair's_order": {"agree": 1, "disagree": 2}}, "PBE0-D3(BJ) against ωB97M-V": {"on_each_member's_sign": {"agree": 3, "disagree": 0}, "on_each_pair's_order": {"agree": 2, "disagree": 1}, "mean_difference": 0.0133, "mean_absolute_difference_as_percent_of_the_mean_size": 13.4, "mean_absolute_difference_in_changes_between_members_as_percent_of_their_mean_size": 65.9}, "r²SCAN-D4 against ωB97M-V": {"on_each_member's_sign": {"agree": 3, "disagree": 0}, "on_each_pair's_order": {"agree": 1, "disagree": 2}, "mean_difference": 0.203, "mean_absolute_difference_as_percent_of_the_mean_size": 20.9, "mean_absolute_difference_in_changes_between_members_as_percent_of_their_mean_size": 127.1}, "B2GP-PLYP-D3(BJ) against ωB97M-V": {"on_each_member's_sign": {"agree": 3, "disagree": 0}, "on_each_pair's_order": {"agree": 2, "disagree": 1}, "mean_difference": 0.00333, "mean_absolute_difference_as_percent_of_the_mean_size": 10.9, "mean_absolute_difference_in_changes_between_members_as_percent_of_their_mean_size": 61.2}, "CCSD(T) against ωB97M-V": {"on_each_member's_sign": {"agree": 3, "disagree": 0}, "on_each_pair's_order": {"agree": 2, "disagree": 0, "too_close_to_tell": 1}, "mean_difference": -0.01, "mean_absolute_difference_as_percent_of_the_mean_size": 9.8, "mean_absolute_difference_in_changes_between_members_as_percent_of_their_mean_size": 56.5}}}, {"quantity": "the threshold at 0 K of dissociative ionisation, in eV", "methods_and_checks": ["A threshold is the least energy that an electron has to bring for the parts at rest, with no barrier or resonance calculated, and a negative one means that the step gives out energy. Single points in PySCF, in a triple-zeta basis with diffuse functions (quadruple zeta for CCSD(T)), on ωB97X-D3(BJ) structures, with a shared spin–orbit shift and, unless the value is vertical, zero-point energy. A member may never have been made. Each ion has the lowest form that any start reached. Other isomers weren't searched for, and may lie lower. The check that follows covers only the members that are marked as within it. On 16 measured thresholds of dissociative ionisation (of halomethanes, three hydrides and three carbonyls), ωB97M-V is off by a mean of 0.25 eV (2.1%), which passes the limit of 3% that was set beforehand, as do its trends."], "members": [{"member": "e⁻ + Ru(OH) → Ru⁺ + OH + 2 e⁻", "note": "One determinant may give only part of the spin–orbit lowering of the free Ru⁺, so thresholds that produce it may be too high.", "ωB97M-V": 10.33, "PBE0-D3(BJ)": 10.5, "r²SCAN-D4": 10.86, "B2GP-PLYP-D3(BJ)": 10.41, "CCSD(T)": 10.47}, {"member": "e⁻ + RuO(OH) → RuO⁺ + OH + 2 e⁻", "note": "The methods disagree on the spin of RuO(OH): the quartet is lower in r²SCAN-D4, by up to 0.03 eV. The relaxed RuO(OH) is taken as the doublet in every method. The methods disagree on the spin of RuO⁺: the quartet is lower in PBE0-D3(BJ) and r²SCAN-D4, by up to 0.39 eV. The relaxed RuO⁺ is taken as the doublet in every method. Its own record has more doubts.", "ωB97M-V": 12.2, "PBE0-D3(BJ)": 12.35, "r²SCAN-D4": 12.68, "B2GP-PLYP-D3(BJ)": 12.28, "CCSD(T)": 12.49}, {"member": "e⁻ + RuO2(OH) → RuO2⁺ + OH + 2 e⁻", "ωB97M-V": 13.09, "PBE0-D3(BJ)": 13.15, "r²SCAN-D4": 13.33, "B2GP-PLYP-D3(BJ)": 13.42, "CCSD(T)": 13.13}], "agreement": {"margin": 0.05, "all methods": {"on_each_member's_sign": {"agree": 3, "disagree": 0}, "on_each_pair's_order": {"agree": 3, "disagree": 0}}, "PBE0-D3(BJ) against ωB97M-V": {"on_each_member's_sign": {"agree": 3, "disagree": 0}, "on_each_pair's_order": {"agree": 3, "disagree": 0}, "mean_difference": 0.127, "mean_absolute_difference_as_percent_of_the_mean_size": 1.1, "mean_absolute_difference_in_changes_between_members_as_percent_of_their_mean_size": 4.0}, "r²SCAN-D4 against ωB97M-V": {"on_each_member's_sign": {"agree": 3, "disagree": 0}, "on_each_pair's_order": {"agree": 3, "disagree": 0}, "mean_difference": 0.417, "mean_absolute_difference_as_percent_of_the_mean_size": 3.5, "mean_absolute_difference_in_changes_between_members_as_percent_of_their_mean_size": 10.5}, "B2GP-PLYP-D3(BJ) against ωB97M-V": {"on_each_member's_sign": {"agree": 3, "disagree": 0}, "on_each_pair's_order": {"agree": 3, "disagree": 0}, "mean_difference": 0.163, "mean_absolute_difference_as_percent_of_the_mean_size": 1.4, "mean_absolute_difference_in_changes_between_members_as_percent_of_their_mean_size": 9.1}, "CCSD(T) against ωB97M-V": {"on_each_member's_sign": {"agree": 3, "disagree": 0}, "on_each_pair's_order": {"agree": 3, "disagree": 0}, "mean_difference": 0.157, "mean_absolute_difference_as_percent_of_the_mean_size": 1.3, "mean_absolute_difference_in_changes_between_members_as_percent_of_their_mean_size": 9.1}}}, {"quantity": "the threshold at 0 K of dissociative attachment, with the electron on what remains, in eV", "methods_and_checks": ["A threshold is the least energy that an electron has to bring for the parts at rest, with no barrier or resonance calculated, and a negative one means that the step gives out energy. Single points in PySCF, in a triple-zeta basis with diffuse functions (quadruple zeta for CCSD(T)), on ωB97X-D3(BJ) structures, with a shared spin–orbit shift and, unless the value is vertical, zero-point energy. A member may never have been made. Each ion has the lowest form that any start reached. Other isomers weren't searched for, and may lie lower. Thresholds of attachment aren't checked against measurements."], "members": [{"member": "e⁻ + Ru(OH) → Ru⁻ + OH", "note": "One determinant may give only part of the spin–orbit lowering of the free Ru⁻, so thresholds that produce it may be too high.", "ωB97M-V": 2.5, "PBE0-D3(BJ)": 2.42, "r²SCAN-D4": 2.51, "B2GP-PLYP-D3(BJ)": 2.4, "CCSD(T)": 2.23}, {"member": "e⁻ + RuO(OH) → RuO⁻ + OH", "note": "The methods disagree on the spin of RuO(OH): the quartet is lower in r²SCAN-D4, by up to 0.03 eV. The relaxed RuO(OH) is taken as the doublet in every method. In the reference determinant of B2GP-PLYP-D3(BJ), RuO⁻ is a mixture of spins (⟨S²⟩ is 4.10, against 3.75 for a pure quartet), which makes B2GP-PLYP-D3(BJ) less sure.", "ωB97M-V": 2.55, "PBE0-D3(BJ)": 2.36, "r²SCAN-D4": 2.28, "B2GP-PLYP-D3(BJ)": 2.67, "CCSD(T)": 2.52}, {"member": "e⁻ + RuO2(OH) → RuO2⁻ + OH", "ωB97M-V": 0.75, "PBE0-D3(BJ)": 0.97, "r²SCAN-D4": 1.4, "B2GP-PLYP-D3(BJ)": 1.21, "CCSD(T)": 1.03}], "agreement": {"margin": 0.05, "all methods": {"on_each_member's_sign": {"agree": 3, "disagree": 0}, "on_each_pair's_order": {"agree": 2, "disagree": 1}}, "PBE0-D3(BJ) against ωB97M-V": {"on_each_member's_sign": {"agree": 3, "disagree": 0}, "on_each_pair's_order": {"agree": 2, "disagree": 0, "too_close_to_tell": 1}, "mean_difference": -0.0167, "mean_absolute_difference_as_percent_of_the_mean_size": 8.4, "mean_absolute_difference_in_changes_between_members_as_percent_of_their_mean_size": 22.8}, "r²SCAN-D4 against ωB97M-V": {"on_each_member's_sign": {"agree": 3, "disagree": 0}, "on_each_pair's_order": {"agree": 2, "disagree": 0, "too_close_to_tell": 1}, "mean_difference": 0.13, "mean_absolute_difference_as_percent_of_the_mean_size": 16.0, "mean_absolute_difference_in_changes_between_members_as_percent_of_their_mean_size": 51.1}, "B2GP-PLYP-D3(BJ) against ωB97M-V": {"on_each_member's_sign": {"agree": 3, "disagree": 0}, "on_each_pair's_order": {"agree": 2, "disagree": 0, "too_close_to_tell": 1}, "mean_difference": 0.16, "mean_absolute_difference_as_percent_of_the_mean_size": 11.7, "mean_absolute_difference_in_changes_between_members_as_percent_of_their_mean_size": 31.1}, "CCSD(T) against ωB97M-V": {"on_each_member's_sign": {"agree": 3, "disagree": 0}, "on_each_pair's_order": {"agree": 2, "disagree": 0, "too_close_to_tell": 1}, "mean_difference": -0.00667, "mean_absolute_difference_as_percent_of_the_mean_size": 10.0, "mean_absolute_difference_in_changes_between_members_as_percent_of_their_mean_size": 30.6}}}]}